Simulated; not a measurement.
{"formula": "PtGeSe", "space_group": "Pca2_1", "property": "point defect", "of": {"defect": "F on Se's site"}, "method": {"name": "r²SCAN supercell at one k-point, searched from several starting structures in PBEsol, corrected for its size, and set against HSE06's band edges", "program": "VASP 6.6.1, with our DFT code for the band edges and the permittivity, and pydefect 0.10.1 for the correction", "known_error": "Twenty donors' levels were 0.15 eV from measured ones on average, but the seven deeper than 0.1 eV were 0.4 off and the worst 1.4; formation energies were 0.5 eV off for Schottky and Frenkel pairs, nearly all in halides, and a like calculation of neutral oxygen vacancies was 0.8 eV off."}, "notes": ["Charges from +1 to −1 were calculated, in a supercell of 48 atoms whose images lie 10.5 Å apart. There, at one mean-value k-point, away from Γ, VASP relaxed eight defect structures with PBEsol, and then, with r²SCAN, the best at each charge that the defect held. A relaxation stops, often at its first step in the second functional, once it is predicted to gain under 4 meV more in the first or 8 meV in the second, and that gain is counted. One that runs out of steps may have up to 50 meV left. The size correction (after Kumagai and Oba) uses a static permittivity of 23 to 26 by axis.", "F₂ is taken as no richer than at 1000 K and 1 bar, and all else is at 0 K.", "Only the nearest neighbours are listed, so longer bonds may be left out."], "caution": "Some of these results are doubtful; see the notes after them.", "values": {"host_band_gap_eV": 0.85, "stable_charges": [1, 0], "further_charges_may_be_stable": true, "transition_levels": [{"charges": "+1/0", "above_valence_band_eV": 0.85, "below_conduction_band_eV": 0.01, "kind": "shallow donor"}], "formation_energy_with_fermi_level_at_valence_band_top_eV": {"+1": 0.27, "0": 1.12}, "formation_energy_with_fermi_level_in_mid_gap_eV": 0.7, "growth_for_these_energies": {"favours_the_defect": "most", "chemical_potentials_from_elements_at_0_K_eV": {"F": -3.06, "Se": -0.91}, "in_equilibrium_with": ["solid PtGe from the Materials Project", "solid Ge₃F₈ from the Materials Project", "solid Pt₂Ge (structure by analogy)"]}}, "structure": {"cell": {"a": 6.054, "b": 6.111, "c": 6.025}, "sites": [["Pt", "4a", -0.0095, 0.2605, 0], ["Ge", "4a", 0.1177, 0.6253, 0.1212], ["Se", "4a", 0.1166, 0.1368, 0.3886]], "relaxed_in": "r²SCAN", "starting_structure": "a measured one from the Crystallography Open Database"}, "ground_state": {"method": "r²SCAN", "program": "our DFT code", "energy_above_hull_meV_per_atom": 0, "magnetic_order": "none"}, "notes_on_the_results": {"notes": ["Aligned by the mean electrostatic potential, HSE06's valence-band top lies 0.16 eV below r²SCAN's, and its conduction-band bottom 0.08 eV above r²SCAN's, whose gap is 0.61 eV with the supercell's settings. These values leave out spin–orbit coupling, which hardly changes the ground state's gap. Unless it is said below, a deep level stays put while those edges move, so its depth changes by that edge's shift.", "The level (+1/0) is shallow: no deeper state of its electron was found by a search that began in PBEsol, and a hydrogen-like model with a calculated band mass of 0.19 free-electron masses binds it by under 0.01 eV.", "At a charge of +1, it has 1 Ge at 1.92 Å and 1 Pt at 2.72 Å, where Se had 1 Ge at 2.47 Å and 3 Pt at 2.58 to 2.60 Å (of which 2 Pt are now 2.84 Å away), and lies 0.5 Å off the site.", "This method can miss carriers that trap themselves on low-spin Co in its oxides, so it may miss one on Pt here, and a shallow level may in truth be deep. At a charge of −1 the extra electrons spread widely from each of the search's usual starting structures that settled in PBEsol, whose conduction band lies too low. So four distorted starting structures were relaxed again at a k-point where that band lies 0.17 eV higher. None gave a settled structure with those electrons localised in the gap. A DX centre isn't ruled out.", "The remaining notes are on the crystal's structure and ground state.", "At its size, the gap in r²SCAN is typically 20 to 40% too narrow, by our tests, and can be under half the real one."]}, "run_times": {"this_property": ["Our DFT code, HSE06 single point with band energies (12 atoms, 5×5×5 k-mesh, bands at 6 k-points): 4.4 min on 16 vCPUs (AMD EPYC).", "Our DFT code, HSE06 single point (12 atoms, 5×5×5 k-mesh): 2.8 min on 16 vCPUs (AMD EPYC).", "Our DFT code, r²SCAN single point with band energies (12 atoms, 5×5×5 k-mesh, bands at 4 k-points): 18 s on 4 vCPUs (AMD EPYC).", "Our DFT code, r²SCAN DFPT Γ-point phonons, permittivity and Born charges with their ground state (12 atoms, 96 k-points, 8×8×8 k-mesh for the density and further k-points of its own for the field's response): 3.2 min on 16 vCPUs (AMD EPYC).", "pydefect, finite-size charge corrections, 7 runs: 2 s each on 4 vCPUs (AMD EPYC), summing to 14 s.", "Its runs, timed or not, include those on the perfect crystal, and any on an element, but not those behind its hull of competing phases."]}}